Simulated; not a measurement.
{"formula": "Y2Ti4Al3C3", "space_group": "C2/c", "property": "relaxed structure and formation energy", "method": {"name": "r²SCAN", "program": "dft", "known_error": "On alloys and other crystals with few anions or none in our tests, it missed measured formation enthalpies by 0.05 eV per atom and volumes by 1.5% on average. Its competing phases and elements may have used any of our builds. Put on one zero, their energies agreed within 0.13 meV per atom in nine of ten, but about one magnetic run in fifty ended in another state."}, "notes": ["A learned potential took the relaxation's first steps, and DFT finished it. No distortion of lower symmetry was looked for, except any that an order of spins or orbitals brings, so the crystal may be unstable against one.", "The hull is built from a list of measured and predicted phases of these elements, in the same method. Most of those were relaxed by a learned potential and then loosely by DFT, which in a few left the potential's cell as it was.", "In our tests the cohesive energies of 22 transition metals missed by 0.4 eV per atom on average, and a compound carries its elements' errors in proportion.", "The states at the Fermi level are averaged over about 0.1 eV.", "A label such as Ti1 counts that element's sites, in the structure's order.", "Our list of phases has no other structure of this formula, so none was compared."], "structure": {"cell": {"a": 9.614, "b": 5.56, "c": 14.356, "beta": 103.1}, "sites": [["Y", "8f", 0.0424, 0.0815, 0.8848], ["Ti", "8f", 0.1085, 0.4072, 0.0762], ["Ti", "8f", 0.2291, 0.4207, 0.4238], ["Al", "4e", 0, 0.4234, 0.25], ["Al", "8f", 0.2466, 0.162, 0.2502], ["C", "4c", 0.25, 0.25, 0], ["C", "8f", 0.0885, 0.2654, 0.5001]], "relaxed_in": "r²SCAN", "before_relaxation": {"source": "a calculated one from the Open Quantum Materials Database", "space_group": "C2/c", "cell": {"a": 9.636, "b": 5.572, "c": 14.352, "beta": 103.1}, "sites": [["Y", "8f", 0.0426, 0.0815, 0.8849], ["Ti", "8f", 0.1086, 0.4075, 0.0764], ["Ti", "8f", 0.2289, 0.4205, 0.4236], ["Al", "4e", 0, 0.4229, 0.25], ["Al", "8f", 0.2466, 0.1617, 0.2502], ["C", "4c", 0.25, 0.25, 0], ["C", "8f", 0.088, 0.2638, 0.5002]]}}, "values": {"formation_energy_eV_per_atom": -0.76, "energy_above_hull_meV_per_atom": 16, "cohesive_energy_eV_per_atom": 5.81, "band_gap_eV": 0.0, "states_at_fermi_level_per_eV_per_atom": 0.38, "unenhanced_sommerfeld_coefficient_mJ_per_K2_per_mol_of_atoms": 0.89, "density_g_per_cm3": 4.32, "volume_Å3_per_atom": 15.57, "magnetic_order": "none", "dimensions_of_bonding": 3, "is_polar": false, "nearest_neighbours_Å": {"Ti–C": 2.11, "Y–C": 2.47, "Al–Al": 2.77}, "neighbours": {"Y": "3 C (1 at 2.47 and 2 at 2.51 Å), 8 Ti at 3.19 to 3.30 Å, 6 Al at 3.30 to 3.42 Å and 2 Y at 3.69 and 3.77 Å", "Ti1 and Ti2": "3 C at 2.11 to 2.12 Å, 5 Ti at 2.85 to 3.25 Å, 3 Al at 2.89 to 2.93 Å and 4 Y at 3.19 to 3.30 Å", "Al1 and Al2": "4 Al at 2.77 to 2.78 Å, 4 Ti at 2.89 to 2.93 Å and 4 Y at 3.30 to 3.42 Å", "C1 and C2": "4 Ti at 2.11 to 2.12 Å and 2 Y at 2.47 to 2.51 Å [CTi₄Y₂ octahedron, angles 85 to 101°]"}, "lowest_mixture_of_other_formulas": [{"formula": "Ti6C5", "space_group": "C2/m", "share_of_atoms": 0.306, "formation_energy_eV_per_atom": -0.984, "structure_is_from": "Alexandria"}, {"formula": "Ti3C2", "space_group": "Fddd", "share_of_atoms": 0.278, "formation_energy_eV_per_atom": -0.903, "structure_is_from": "Alexandria"}, {"formula": "YAl2", "space_group": "Fd-3m", "share_of_atoms": 0.25, "formation_energy_eV_per_atom": -0.581, "structure_is_from": "the Materials Project"}, {"formula": "YAl", "space_group": "Pbcm", "share_of_atoms": 0.167, "formation_energy_eV_per_atom": -0.479, "structure_is_by_analogy": true}], "energy_above_that_mixture_meV_per_atom": 16}, "notes_on_the_results": {"notes": ["Through its 3 C, Y shares edges with 1 Y and 2 Ti, and corners with 1 Y (Y–C–Y 180°) and 8 Ti. Through its 3 C, each Ti shares edges with 1 Y and 2 Ti, and corners with 4 Y and 5 Ti (Ti–C–Ti 95 to 180°). That count leaves out Al.", "The formation energy is relative to hcp Y (ferromagnetic in r²SCAN, unlike the real metal; the moments lower that metal by about 40 meV per Y atom), ω-Ti (lower in r²SCAN than its usual form), fcc Al and graphite.", "No lower state came from starting with parallel or opposed spins."]}, "run_times": {"relaxation_and_ground_state": ["The learned potential PET-MAD, first guess at the structure, which DFT may not use (24 atoms): 13 s on 4 vCPUs (AMD EPYC).", "r²SCAN single point (24 atoms, 24 k-points, spin-polarised): 21 s on 4 vCPUs (AMD EPYC).", "r²SCAN single point, 12 runs: from 7 s (24 atoms, 90 k-points, light settings) to 25 s (48 atoms, 48 k-points, spin-polarised, light settings) on 16 vCPUs (AMD EPYC), summing to 3.3 min.", "r²SCAN relaxation (24 atoms, 96 k-points, 5 steps): 19 s on 16 vCPUs (AMD EPYC).", "r²SCAN single point with band energies (24 atoms, 120 k-points, bands at 164 k-points): 28 s on 16 vCPUs (AMD EPYC).", "Together these used 68 vCPU-minutes."]}}